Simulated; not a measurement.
{"formula": "SrGeO3", "space_group": "Pm-3m", "property": "the elastic constants, and the bulk, shear and Young's moduli", "method": {"name": "small strains, starting from the crystal as relaxed in vdW-DF-cx", "program": "VASP 6.6.1", "run_in": "vdW-DF-cx", "as_run": ["VASP strained the relaxed crystal, in vdW-DF-cx."], "in_general": "The cell is strained slightly along each independent direction, its atoms are relaxed, and the elastic constants are read from the stresses, in the ground state's own method and magnetic order. The moduli are Hill's means for a dense polycrystal at 0 K. They say how a perfect crystal gives at first, and nothing of when it yields or breaks. Our DFT code, VASP or ABINIT gives the forces and stresses, and our own scripts fit the constants to them. Outside our DFT code they also relax the atoms, and they correct VASP's stress for its cutoff."}, "notes": ["VASP strained the relaxed crystal, in vdW-DF-cx."], "structure": {"cell": {"a": 3.809}, "sites": [["Sr", "1a", 0, 0, 0], ["Ge", "1b", 0.5, 0.5, 0.5], ["O", "3c", 0, 0.5, 0.5]], "relaxed_in": "vdW-DF-cx", "starting_structure": "a measured one from the Crystallography Open Database"}, "values": {"bulk_modulus_in_GPa": 178, "shear_modulus_in_GPa": 129, "Young's_modulus_in_GPa": 311}, "notes_on_the_results": {"notes": ["Elastic constants in GPa (atoms relaxed under strains of about 1%): C₁₁ = 314, C₁₂ = 111, C₄₄ = 151.", "A polycrystal, by Hill's mean: bulk modulus 178 GPa, shear modulus 129 GPa, Young's modulus 311 GPa, Poisson's ratio 0.21."]}, "run_times": {"this_calculation": ["The learned potential PET-OMat, finite-difference Hessian to precondition DFT's relaxation, 2 runs (5 atoms): 1 s each on 4 vCPUs (AMD EPYC).", "VASP, vdW-DF-cx relaxation in a fixed cell for the elastic constants, 2 runs (5 atoms, 18×18×18 k-mesh, 1 step): 3.3 to 3.8 min each on 16 vCPUs.", "Together these used 1.9 vCPU-hours."]}}